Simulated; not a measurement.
{"formula": "Ba2IrGa3", "space_group": "P6_3/mmc", "property": "Mössbauer parameters", "of": {"nucleus": "193Ir"}, "method": {"name": "r²SCAN", "program": "dft", "known_error": "These runs use's own PAW data, which differ from the ground state's."}, "notes": ["Spin–orbit coupling is left out, which can move the gradients at and beside Ir. In our tests it moved some heavy elements' by next to nothing, and Bi's in Bi₂Se₃ by over half."], "structure": {"cell": {"a": 6.235, "c": 8.667}, "sites": [["Ba", "4f", "1/3", "2/3", 0.0426], ["Ir", "2a", 0, 0, 0], ["Ga", "6h", 0.8597, 0.7194, 0.25]], "relaxed_in": "r²SCAN", "starting_structure": "a calculated one from the Alexandria database"}, "values": {"sites": {"Ir": {"isomer_shift_mm_per_s": 0.01, "quadrupole_splitting_mm_per_s": -2.34, "Vzz_1e21_V_per_m2": -15.2, "asymmetry": 0, "Vzz_axis": "along c"}}}, "ground_state": {"method": "r²SCAN", "program": "dft", "energy_above_hull_meV_per_atom": 60, "magnetic_order": "none"}, "notes_on_the_results": {"notes": ["The parameters are for atoms at rest. Velocities are for the γ ray of 73 keV. The splitting has the sign of eQVzz, for the ground level's tabulated quadrupole moment Q of +751 mb (Stone, IAEA, INDC(NDS)-0833, 2021).", "By Löwdin's projections in the DFT code, Ir's d orbitals hold 8.05 electrons, and dxy + dx²−y² − (dxz + dyz)/2 − dz² is +0.16, with z along the axis of Vzz. These counts move charge from anions to cations, so they compare only between sites with like neighbours, and to about 0.03 electron. A positive imbalance makes Vzz more positive, but uneven p orbitals, which aren't counted, often outweigh it.", "The isomer shift is against Ir metal, from the density at the nucleus by a straight line that is fitted to the measured shifts of 7 sites. So few sites make the known error itself unsure, and five of them are complex ions, which we calculated in salts of our own choice."]}, "run_times": {"this_property": ["r²SCAN single point with electric field gradients (12 atoms, 800 k-points): 61 s on 4 vCPUs (Intel Xeon).", "r²SCAN single point with electric field gradients on a coarser k-mesh as a check (12 atoms, 384 k-points): 28 s on 4 vCPUs (Intel Xeon).", "r²SCAN single point (12 atoms, 384 k-points): 29 s on 4 vCPUs (AMD EPYC).", "Together these used 7.9 vCPU-minutes."]}}